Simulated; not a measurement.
{"formula": "Cs3CePm3S8", "space_group": "R-3m", "property": "effective masses", "method": {"name": "r²SCAN+rVV10 without spin–orbit coupling or phonons, as the bare bands' conductivity masses, averaged over each edge's carriers at 300 K", "program": "Our DFT code and BoltzTraP2 26.3.1"}, "notes": ["A carrier's mass is the harmonic mean over directions.", "The distance to the next band is the least at one k-point, among the states within 0.1 eV of the edge.", "A density-of-states mass gives the effective density of states at 300 K, and can lie under the conductivity mass where a band isn't parabolic.", "Real 4f levels, which are left out, can lie within the gap, and then take the place of a band edge.", "Values are capped at 50 mₑ. A heavier mass is only rough, and the interpolation's noise can make it far too light.", "Coordinates of k are in the reciprocal axes of the conventional cell.", "The remaining notes are on the crystal's structure and ground state.", "Pm is calculated as trivalent, with its 4f electrons held in the core, so their moment and levels are left out. Its PAW file is pslibrary's, regenerated with an added f projector that was set by agreement with VASP.", "r²SCAN leaves the 4f electron of trivalent Ce at the Fermi level, which can make an insulator a metal. A partly filled 4f shell has several states in r²SCAN, and a calculation can end in one that is up to 0.1 eV per atom above the lowest.", "The gap in r²SCAN+rVV10 is typically 20 to 30% too narrow, by our tests."], "caution": "Some of these results are doubtful; see the notes after them.", "structure": {"cell": {"a": 8.265, "c": 24.415}, "sites": [["Cs", "9d", 0.5, 0, 0.5], ["Ce", "3a", 0, 0, 0], ["Pm", "9e", 0.5, 0, 0], ["S", "6c", 0, 0, 0.2715], ["S", "18h", 0.1618, 0.8382, 0.0603]], "relaxed_in": "r²SCAN+rVV10", "starting_structure": "a calculated one from the Alexandria database"}, "values": {"electron_mass_mₑ": "over 50", "electron_masses_by_direction_mₑ": {"in the ab plane": "over 50", "along c": "over 50"}, "electron_density_of_states_mass_mₑ": 28, "effective_density_of_conduction_states_at_300_K_per_cm3": 3.7e+21, "conduction_bottom_at": "zone-boundary point k = (0, 0.5, 1)", "distance_to_the_next_conduction_band_eV": 0.16, "hole_mass_mₑ": 1.2, "hole_masses_by_direction_mₑ": {"in the ab plane": 1.1, "along c": 1.7}, "hole_density_of_states_mass_mₑ": 2.8, "effective_density_of_valence_states_at_300_K_per_cm3": 1.2e+20, "valence_top_at": "zone-boundary point k = (0, 0.5, 1)", "distance_to_the_next_valence_band_eV": 0.0}, "ground_state": {"method": "r²SCAN+rVV10", "program": "our DFT code", "energy_above_hull_meV_per_atom": 21, "magnetic_order_without_the_4f_moments_of_Pm": "none"}, "notes_on_the_results": {"notes": ["Electrons, whose edge lies at the zone-boundary point k = (0, 0.5, 1): 2000 mₑ in the ab plane and 2100 along c, with a harmonic mean of 2000. Their density-of-states mass, with all bands and valleys, is 28.0 mₑ. At the edge's own wavevector, the next band lies 0.16 eV higher. Among the states within 0.1 eV of the edge, that vertical distance is no smaller.", "The gap of these bands, 1.41 eV, is well under HSE06's, 2.48, so their edges may be other states than the real ones, or have other shapes.", "The conduction band may be cerium's 4f, which r²SCAN misplaces.", "The remaining notes are on the crystal's structure and ground state.", "Its Ce comes out tetravalent, with no moment, which is doubtful in a compound without N, O, F or Cl: in our tests Ce was trivalent in all 30 such compounds that had a gap and a measured structure, though most of their formulas ask for that. So the real crystal, if it exists, may have moments on Ce, and then a narrower gap or none, whatever the method's usual error."], "on_the_method": {"known_error": "We have no test on bands as narrow as its electrons', whose masses depend strongly on the functional, and whose real carriers often hop as small polarons."}}, "run_times": {"this_property": ["Our DFT code, r²SCAN+rVV10 single point with band energies, 6 runs (15 atoms, 25 k-points): from 8 s (bands at 17 k-points) to 82 s (bands at 320 k-points) on 16 vCPUs (Intel Xeon), summing to 3.7 min.", "Our DFT code, r²SCAN+rVV10 single point with band energies (15 atoms, 25 k-points, bands at 1 k-point): 16 s on 4 vCPUs (Intel Xeon).", "BoltzTraP2, band interpolation and Boltzmann transport (15 atoms, 15 bands, 433 irreducible k-points): 11 s on 4 vCPUs (Intel Xeon).", "Together these used 60 vCPU-minutes."]}}